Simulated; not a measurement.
{"formula": "LiIO4", "space_group": "P2_1/c", "property": "lattice thermal conductivity", "of": {"temperature_K": 300}, "method": {"name": "the phonons' Boltzmann equation with three-phonon, four-phonon and isotope scattering, and wave-like tunnelling between branches, on forces from r²SCAN", "program": "The DFT code, phono3py 4.13 and FourPhonon 1.3, with our own scripts for the force constants", "known_error": "In our tests near 300 K, some in PBEsol, crystals that were too anharmonic for this method or had imaginary modes came out at 0.3 to 4 times the measured value."}, "notes": ["An element's sites are numbered in the order in which the structure lists them.", "Wavevectors q are in the reciprocal axes of the conventional cell.", "The values leave out spin–orbit coupling.", "The remaining notes are on the crystal's structure and ground state.", "The gap in r²SCAN is typically 20 to 30% too narrow, by our tests."], "caution": "Some of these results are doubtful; see the notes after them.", "structure": {"cell": {"a": 5.264, "b": 8.531, "c": 8.355, "beta": 112.83}, "sites": [["Li", "4e", 0.0821, 0.0362, 0.333], ["I", "4e", 0.3523, 0.7048, 0.5702], ["O", "4e", 0.1313, 0.6287, 0.0208], ["O", "4e", 0.2469, 0.5787, 0.3873], ["O", "4e", 0.3032, 0.2339, 0.3724], ["O", "4e", 0.3283, 0.6024, 0.7481]], "relaxed_in": "r²SCAN", "starting_structure": "a measured one from the Crystallography Open Database"}, "values": {"conductivity_W_per_m_K": null}, "ground_state": {"method": "r²SCAN", "program": "dft", "energy_above_hull_meV_per_atom": 151, "magnetic_order": "none"}, "notes_on_the_results": {"notes": ["The conductivity isn't settled, since the calculation gives its phonons a mean width of 10.2% of their frequencies, which is too wide for the method, whose limit is 8%. That width may be the method's error, since the crystal has stiff bonds, with phonons up to 905 cm⁻¹, and where such bonds swing, as in a molecular ion, this method can overstate four-phonon scattering. Without four-phonon scattering, whose calculated rates are unsure once they are so high, the mean width would be 5.6%. The fitted force constants give no imaginary phonon.", "The solution itself came to 0.96 W/(m K), as a mean over directions. That and the figures below may be far off, and count as no values. In our tests, crystals that were too anharmonic mostly came out at 0.4 to 0.9 times their measured conductivities, but CuI at 4 times. The force constants were fitted to the forces in 70 randomly displaced supercells, with Born charges found by perturbation theory with r²SCAN.", "By direction, the solution came to 1.00 W/(m K) along a, 0.85 along b and 1.11 along c, and its principal values are 0.85, 0.92 and 1.12. The lowest lies along b.", "The heat capacity is 2.17 MJ/(m³ K). In displacements as large as classical thermal motion's, the cubic forces are 18% of the harmonic ones. The strongest bonds set that figure, which says little of a loosely held atom. Over all the modes, most of which carry little heat, the phonons' widths are on average 10.2% of their frequencies, and would be 5.6% without four-phonon scattering. Four-phonon collisions make 32% of the scattering of those that carry the heat.", "Half of the heat is carried by phonons below 34 cm⁻¹, and nine tenths below 168, in a spectrum that reaches 905 and whose widest gap runs from 447 to 812. Half is carried by free paths of over 9.3 nm, in modes that hold 0.59% of the heat capacity. Half is carried by phonons that are faster than 1.9 km/s, and half by those that live longer than 3.7 ps. These medians follow whichever modes still carry the heat, so more scattering can raise them.", "By frequency, in steps of 50 cm⁻¹ from zero, the shares of the heat are 69, 17, 2, 2, 1 and 3%, with 5% above 300. By branch, counted from the lowest at each wavevector, the first 6 carry 20, 27, 22, 3, 2 and 1%, and the other 66 together 24%.", "These are the 8 modes with the largest shares of the heat on this mesh of 225 wavevectors, each with its number of equivalent wavevectors, its frequency, speed and lifetime, and their joint share: branch 3 at q = (0, 0, 1/5), ×2, 32 cm⁻¹, 3.9 km/s, 9.2 ps, 5.3%; branch 3 at q = (1/9, 0, 0), ×2, 26 cm⁻¹, 3.2 km/s, 11 ps, 3.9%; branch 2 at q = (1/9, 0, 0), ×2, 18 cm⁻¹, 2.2 km/s, 21 ps, 3.7%; branch 2 at q = (1/9, 1/5, 0), ×4, 23 cm⁻¹, 2.0 km/s, 15 ps, 3.7%; branch 2 at q = (0, 1/5, 0), ×2, 17 cm⁻¹, 2.0 km/s, 20 ps, 3.1%; branch 3 at q = (0, 1/5, 0), ×2, 28 cm⁻¹, 3.1 km/s, 8.0 ps, 3.0%; branch 1 at q = (1/9, 1/5, −1/5), ×4, 25 cm⁻¹, 2.0 km/s, 9.8 ps, 2.5%; branch 1 at q = (0, 0, 1/5), ×2, 16 cm⁻¹, 1.9 km/s, 16 ps, 2.1%. The modes nearest Γ also stand for the longer waves that the mesh misses, so their shares, and those of the lowest frequencies, depend on the mesh. The four-phonon rates are sampled at random, so the lifetime and share of a mode that is scattered mostly that way can be far off.", "It would be 36% higher without four-phonon scattering, the same with one isotope of each element, and the same by relaxation times, which treat every collision as resisting the flow. Tunnelling between modes gives 46% of it, or 0.44 W/(m K), which is left out of the shares of the heat above. Our own correction for the longest sound waves, which phono3py's mesh samples poorly, gives 10% of the conductivity. In grains of 100 nm, whose walls scatter every phonon, it is 0.89 W/(m K), or 93% as much. That includes 0.44 W/(m K) of tunnelling, which was calculated again with the walls' scattering added to the modes' widths. Of the heat in those grains, tunnelling aside, half is carried below 37 cm⁻¹ and nine tenths below 242, and the lowest three branches carry 65%. With tunnelling, the conductivity within such a grain is 0.92 W/(m K) along a, 0.79 along b and 1.04 along c. Tunnelling isn't calculated again for the mean values without four-phonon scattering and with one isotope of each element, but is held at 0.44 W/(m K).", "By the fitted force constants, the lowest optical mode at Γ is 48 cm⁻¹, moving the atoms mostly along c, with 54% of its kinetic energy on I and 46% on O (18% on O2 and 13% on O4); and the lowest mode of the waves that double the cell, at q = (1/2, 0, 0), is 26 cm⁻¹, with 72% of its kinetic energy on O (38% on O2 and 26% on O4) and 28% on I. Under 40 cm⁻¹ the fit can be off by tens of cm⁻¹, and can hide a weak instability. A mode can be low because its atoms are heavy, so these shares needn't show which atom is held most loosely.", "At 300 K its phonons are strongly damped. Heat then also shifts their frequencies, which is left out, and can change the value by a third or more. The widths and the four-phonon share may be too high, and the conductivity too low, since the crystal has stiff bonds, with phonons up to 905 cm⁻¹, and where such bonds swing, as in a molecular ion, this method can overstate four-phonon scattering.", "In its harmonic spectrum, by frozen waves, a mode at Γ or on the zone's boundary is too soft, beside the calculation's noise, to be sure of its frequency or that it's real."]}, "run_times": {"this_property": ["Drawing of randomly displaced supercells: 3 s on 4 vCPUs (AMD EPYC).", "r²SCAN single point, 68 runs: from 6 s (72 atoms, 4 k-points) to 21 s (120 atoms, 6 k-points) on 16 vCPUs, summing to 13 min.", "r²SCAN single point, 6 runs: from 14 s (72 atoms, 3 k-points) to 20 s (120 atoms, 1 k-point) on 4 vCPUs (AMD EPYC), summing to 1.8 min.", "r²SCAN DFPT permittivity and Born charges with their ground state (24 atoms, 48 k-points, further k-points of its own for the field's response): 30 s on 16 vCPUs (AMD EPYC).", "phono3py and FourPhonon, phonon Boltzmann transport with three-phonon scattering and randomly sampled four-phonon processes, after a fit of force constants to given forces (24 atoms, 225 three-phonon q-points): 6.1 min on 16 vCPUs (AMD EPYC).", "Together these used 5.3 vCPU-hours."]}}